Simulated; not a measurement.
{"what": "The least recoil energy that knocks HfCl₂ off a surface, as in sputtering and in the ion step of plasma atomic layer etching", "surface": "a rearranged form of bare monoclinic HfO₂(001), then modified (added HCl: 6 in the cell, or 5.7 per nm²)", "kick": "It's given to the group HfCl₂, led by its Hf, with ligands that it shared with its neighbours, along the outward normal. All its atoms get the same velocity, whereas a real collision usually hits one. Of a recoil of the Hf alone, only 72% would be the motion of the group as a whole, so its threshold could be quite different.", "series": "Other records change the material, its ending, the modifier, its coverage, the kicked atoms or the angle.", "method": "Born–Oppenheimer molecular dynamics in plane-wave PAW DFT, with r²SCAN in VASP, a cutoff of 400 eV and no dipole correction. It has Γ alone, Gaussian smearing of 0.08 eV, whose free energy it follows, and the PAW files Cl, H, Hf_pv and O.", "search": "The kicked atoms are given one common velocity, and the rest start still, at 0 K. Velocity Verlet moves them on VASP's forces, with no thermostat and a time step that keeps each move under about 0.1 Å. As bonds stretch, the electrons are solved again from spin-polarised starts, and a lower state is taken. A trial near the threshold then goes back to about where that state became the lower. The energy that it still gains is added to the outward motion of the kicked atoms and their ligands. A trial ends once the leading atom has turned back, or has come clear, with whatever it carries, by 2.5 Å more than the covalent radii's sum and at least 4 Å, or by 0.8 Å less once it's over the whole slab and pulled by under 0.2 eV/Å. One that does neither in 1.6 ps or 700 steps, or that nears the slab's next image, counts as not leaving. One that is clear counts as leaving if it has energy to spare. That is its kinetic energy along the normal, less the binding that remains and the numerical drift of the total energy, of which a hot molecule, or one with atoms that weren't kicked, is charged only its rise's share. The binding comes from the slab and the fragment calculated apart, each neutral and as it stands. Kicks are tried until one that takes it off and one that doesn't lie within 6%. That assumes that a stronger kick never does less, which can fail where the atom runs into others or can take them with it. Where that seemed likely, a weaker kick was tried too.", "limits": "This is one site and one direction, and counts only the first flight. What leaves is taken to be neutral, and the electrons stay in their lowest state that was found. Their total spin is free to change, which a real flight may be too quick for, and would then cost more. There are no vibrations, which would spread the threshold, and no spin–orbit coupling, which would lower it for a heavy open-shell atom. It isn't the ion energy at which sputtering begins, since an ion passes on only part of its energy, and that has to be turned outwards.", "check_against_measurements": "Three thresholds in r²SCAN were checked against electron-beam damage. A threshold's largest part is the energy to free an atom, which was checked by 24 elements' cohesive energies, without zero-point or spin–orbit terms. In r²SCAN those are a mean of 0.36 eV (6%) off, and the differences between elements 0.51 eV (25%), of which 94% have the right sign. The three thresholds meet the marks that were set beforehand, and those differences miss theirs, of 20%. Neither check has a surface of this sort, so it's unchecked.", "slab": "Hf₃₂Cl₆H₆O₆₄, over 106 Å². The slab was cut from the bulk crystal, with 4 trilayers, of which the lowest is held. Its back is bare and relaxed. All that, and any count in its name, describes the surface as it was first made. A further search with nothing added, on learned potentials and then in DFT, found a rearranged form, which is the start here. Its energy against the first, in eV a cell, is -0.35 in r²SCAN+rVV10, -0.07 in RPBE and -0.15 in rev-vdW-DF2. Back bonds broken: 2 Hf–O. New ones: 2 Hf–O. A real surface needn't have this form. The modified layer is the lowest, in r²SCAN+rVV10 in our DFT code, of those that learned potentials proposed after 11,867 trial structures. A plasma leaves a layer that is less ordered, and often thicker. Its lattice is r²SCAN+rVV10's, from our DFT code. Its free atoms were relaxed in r²SCAN in VASP, to a largest force of 0.03 eV/Å.", "threshold_in_r²SCAN": {"eV": 10.5, "between_eV": [10.19, 10.75], "found": "as the middle of those two kicks, to within 2.7%", "the_Hf_leaves_just_above_it_as": "HfCl₂(OH)₂"}, "the_kicked_atoms": {"about": "In r²SCAN, before the kick. Bonds are judged by distance, up to 1.25 times the covalent radii's sum, but none is counted between a compound's cations, and only one for an H on a non-metal. Bader's charges scatter by about 0.1 e between like atoms.", "kicked_mass_Da": 249.4, "depth_of_the_Hf_under_the_highest_atom_Å": 2.2, "bonds_to_the_rest_Å": {"Hf–O": [2.01, 2.04, 2.09, 2.14, 2.29], "Cl–Hf": [2.7]}, "bonds_within_the_group_Å": {"Hf–Cl": [2.57, 2.61]}, "in_the_way": "Going straight, a kicked Hf would pass 1.96 Å from H 106. They're 2.59 Å apart at rest, and their covalent radii sum to 2.06. That atom is carried off too.", "Bader_charges_e": {"the_kicked_Hf": 2.6, "the_whole_group": 1.2, "mean_of_the_atoms_that_hold_it": {"Hf": 2.59, "O": -1.32}}, "the_slab's_gap_on_these_k_points_eV": 4.1}, "frozen_removal_energy": {"about": "The energy to take the kicked atoms far away with every atom frozen, theirs and the slab's, as single points on the r²SCAN structure. The slab and the free atoms are each neutral, and each the lowest that a few starting spins led to. The other methods start from r²SCAN's electronic states, and only rVV10 has long-range dispersion. Nothing relaxes, so it's more than a desorption energy.", "eV": {"r²SCAN": 17.3, "r²SCAN+rVV10": 17.94, "PBEsol": 16.95, "RPBE": 14.14, "HSE06": 17.42}, "the_methods": "agree that it costs energy", "spread_eV": 3.81, "spread_%_of_r²SCAN's": 22.0, "moments_in_r²SCAN_μB": {"free HfCl₂": 0, "the slab that is left": 2.0}}, "trials_in_r²SCAN": [{"kick_eV": 10.19, "outcome": "the Hf turned back", "after_fs": 304, "steps_calculated": 206, "highest_rise_of_the_group's_centre_Å": 2.88, "drift_of_the_total_energy_%_of_the_kick": 5.2}, {"kick_eV": 10.75, "outcome": "HfCl₂(OH)₂ leaves", "after_fs": 659, "steps_calculated": 443, "highest_rise_of_the_group's_centre_Å": 4.8, "binding_that_remains_eV": 0.1, "spare_eV": 0.28, "drift_of_the_total_energy_%_of_the_kick": 11.9}, {"kick_eV": 14.71, "outcome": "HfCl₂(OH)₂ leaves", "after_fs": 305, "steps_calculated": 210, "highest_rise_of_the_group's_centre_Å": 6.28, "kinetic_energy_along_the_normal_eV": 4.82, "binding_that_remains_eV": 0.11, "spare_eV": 4.48, "drift_of_the_total_energy_%_of_the_kick": 4.6}, {"kick_eV": 24.52, "outcome": "HfCl₂(OH)₂ leaves", "after_fs": 178, "steps_calculated": 125, "highest_rise_of_the_group's_centre_Å": 5.92, "kinetic_energy_along_the_normal_eV": 13.98, "binding_that_remains_eV": 0.09, "spare_eV": 13.64, "drift_of_the_total_energy_%_of_the_kick": 2.0}], "the_slowest_flight_that_left": {"about": "In r²SCAN, after the kick of 10.75 eV. The rise, the kinetic energy and the pull are along the normal, for the centre of mass of the kicked atoms with any ligands that hung on them, less any that have broken away. Their moment is that within the PAW spheres, which hold only part of it.", "columns": ["fs", "rise_Å", "kinetic_energy_eV", "the_cell's_potential_energy_eV", "pull_back_eV_per_Å", "moment_μB"], "rows": [[19.3, 0.54, 8.81, 1.47, 4.84, 0.0], [38.8, 1.01, 6.72, 2.75, 4.09, 0.0], [62.8, 1.52, 4.77, 4.63, 3.75, 0.0], [92.03, 2.01, 2.9, 4.9, 3.43, 0.0], [130.54, 2.5, 1.41, 7.09, 2.7, 0.0], [196.28, 3.0, 0.35, 7.85, 0.98, 0.0], [317.39, 3.5, 0.09, 7.58, 1.06, 0.0], [498.89, 4.0, 0.35, 7.22, -0.3, 0.0], [601.79, 4.5, 0.26, 7.23, -0.12, 0.0]], "hardest_pull_eV_per_Å": 4.92, "at_a_rise_of_Å": 0.46, "as_HfCl₂(OH)₂_comes_clear": {"angle_from_the_normal_deg": 16, "kinetic_energy_of_its_sideways_motion_eV": 0.04, "kinetic_energy_of_its_rotation_and_vibration_eV": 0.8, "kinetic_energy_of_the_slab_eV": 3.44, "largest_move_of_an_atom_of_the_slab_Å": 2.36}}, "tests_of_the_method": {"The frozen removal energy in r²SCAN on a shifted 2×2 mesh": {"eV": 17.35, "difference_eV": 0.06, "difference_%": 0.3}}, "structure": {"about": "In Å, with atoms counted from 0.", "cell": [[10.179, 0.0, 0.0], [0.0, 10.368, 0.0], [0.0, 0.0, 25.3]], "symbols": ["O", "O", "O", "O", "O", "O", "O", "O", "Hf", "Hf", "Hf", "Hf", "Hf", "Hf", "Hf", "Hf", "O", "O", "O", "O", "O", "O", "O", "O", "O", "O", "O", "O", "O", "O", "O", "O", "Hf", "Hf", "Hf", "Hf", "Hf", "Hf", "Hf", "Hf", "O", "O", "O", "O", "O", "O", "O", "O", "O", "O", "O", "O", "O", "O", "O", "O", "Hf", "Hf", "Hf", "Hf", "Hf", "Hf", "Hf", "Hf", "O", "O", "O", "O", "O", "O", "O", "O", "O", "O", "O", "O", "Hf", "Hf", "Hf", "Hf", "Hf", "O", "O", "O", "Cl", "H", "H", "Cl", "H", "O", "O", "O", "O", "Hf", "Hf", "Hf", "O", "O", "O", "O", "O", "Cl", "Cl", "Cl", "Cl", "H", "H", "H"], "positions": [[4.043, 3.686, 2.0], [4.043, 8.87, 2.0], [9.132, 3.686, 2.0], [9.132, 8.87, 2.0], [1.29, 1.035, 2.263], [1.29, 6.219, 2.263], [6.38, 1.035, 2.263], [6.38, 6.219, 2.263], [2.806, 4.949, 2.895], [2.806, 10.134, 2.895], [7.896, 4.949, 2.895], [7.896, 10.134, 2.895], [0.106, 2.399, 3.099], [0.106, 7.583, 3.099], [5.196, 2.399, 3.099], [5.196, 7.583, 3.099], [1.55, 3.67, 3.667], [1.55, 8.854, 3.667], [6.64, 3.67, 3.667], [6.64, 8.854, 3.667], [3.633, 1.3, 3.998], [3.633, 6.484, 3.998], [8.723, 1.3, 3.998], [8.723, 6.484, 3.998], [3.938, 3.97, 4.561], [3.929, 9.159, 4.571], [9.017, 3.974, 4.563], [9.021, 9.168, 4.564], [0.83, 1.675, 5.04], [0.824, 6.86, 5.068], [5.941, 1.614, 4.997], [5.959, 6.799, 4.987], [2.492, 2.817, 5.453], [2.457, 8.05, 5.483], [7.559, 2.8, 5.432], [7.571, 7.995, 5.434], [4.729, 0.225, 5.831], [4.744, 5.417, 5.798], [9.841, 0.228, 5.81], [9.844, 5.385, 5.816], [1.328, 4.269, 6.199], [1.324, 9.526, 6.203], [6.344, 4.2, 6.233], [6.362, 9.397, 6.231], [3.178, 1.327, 6.768], [3.177, 6.507, 6.747], [8.273, 1.306, 6.709], [8.291, 6.501, 6.718], [3.645, 3.85, 7.145], [3.62, 9.059, 7.143], [8.688, 3.831, 7.112], [8.723, 9.022, 7.125], [0.343, 0.848, 7.78], [0.32, 5.918, 7.778], [5.542, 0.963, 7.658], [5.533, 6.151, 7.632], [2.111, 4.951, 8.057], [2.015, 10.119, 8.172], [7.138, 4.934, 8.031], [7.18, 10.15, 8.023], [4.312, 2.35, 8.465], [4.291, 7.564, 8.414], [9.441, 2.419, 8.437], [9.456, 7.536, 8.395], [1.038, 3.38, 8.701], [1.148, 8.311, 8.464], [5.978, 3.509, 8.869], [5.974, 8.71, 8.812], [2.84, 1.242, 9.431], [7.919, 1.261, 9.324], [7.88, 6.425, 9.342], [3.372, 9.058, 9.771], [8.3, 3.924, 9.711], [8.306, 9.082, 9.731], [5.194, 1.541, 10.279], [-0.093, 1.927, 10.418], [6.825, 2.667, 10.64], [6.746, 7.881, 10.54], [3.9, 0.242, 11.102], [3.949, 5.41, 11.115], [9.269, 0.154, 10.85], [2.367, 1.396, 11.886], [7.651, 1.174, 11.812], [7.812, 6.775, 11.956], [8.225, 3.91, 12.784], [2.483, 1.534, 12.839], [7.292, 6.536, 12.75], [4.957, 1.052, 13.317], [7.401, 1.073, 12.742], [2.809, 6.429, 9.414], [3.284, 3.93, 9.802], [5.191, 6.7, 10.21], [-0.064, 7.048, 10.364], [1.633, 2.94, 10.699], [1.699, 7.999, 10.548], [9.067, 5.392, 10.935], [0.584, 4.522, 11.129], [0.866, 9.827, 10.356], [5.612, 4.115, 11.479], [5.643, 9.286, 11.52], [2.422, 6.545, 11.866], [2.854, 3.923, 12.897], [9.329, -0.927, 12.987], [5.092, 6.365, 13.258], [2.626, -1.269, 12.764], [5.85, 4.33, 12.403], [2.483, 6.705, 12.818], [5.792, -0.844, 12.457]], "held_atoms": [0, 1, 2, 3, 4, 5, 6, 7, 8, 9, 10, 11, 12, 13, 14, 15, 16, 17, 18, 19, 20, 21, 22, 23], "kicked_atoms": [79, 103, 101], "direction_of_the_kick": [0, 0, 1], "moves_of_over_0.2_Å_by_the_end_of_the_trial_at_10.75_eV": {"Hf 57": [0.1, 0.01, -0.22], "O 64": [-0.21, 0.28, 0.02], "O 65": [-0.32, 0.41, 0.23], "O 74": [-0.02, 0.12, 0.17], "O 75": [0.02, -0.18, -0.19], "Hf 76": [0.11, -0.13, -0.2], "Hf 77": [-0.21, -0.19, 0.11], "Hf 79": [0.39, 0.56, 5.65], "Hf 80": [0.16, -0.23, -0.15], "O 81": [0.24, 0.59, 0.01], "O 82": [0.2, -0.03, -0.12], "Cl 84": [-0.96, -0.01, -0.41], "H 85": [0.67, 0.83, -0.24], "H 86": [0.91, 0.88, -0.22], "Cl 87": [-0.9, -0.67, 0.28], "H 88": [0.33, -0.1, -0.1], "O 89": [-0.25, 0.07, -0.15], "O 90": [-0.21, -0.11, -0.33], "O 92": [-0.01, -0.14, -0.16], "Hf 93": [-0.19, 0.16, -0.17], "O 96": [-0.36, -0.18, 0.26], "O 97": [0.16, -0.12, 0.84], "O 98": [-0.66, 0.77, 6.73], "O 100": [0.28, -0.19, 5.62], "Cl 101": [2.77, 3.95, 3.99], "Cl 102": [-0.48, -0.22, -0.06], "Cl 103": [-0.72, -1.34, 1.34], "Cl 104": [-0.88, -2.18, -0.25], "H 105": [-1.08, 0.6, 6.75], "H 106": [-0.35, -0.12, 5.39], "H 107": [-0.3, -0.1, 0.01]}}, "run_times": ["r²SCAN relaxation in VASP (108 atoms): 704 s on 32 vCPUs (AMD EPYC).", "single point in VASP (r²SCAN), 7 runs (101 to 108 atoms): 78 to 1,508 s each on 32 vCPUs (AMD EPYC, Intel Xeon).", "single points of a free atom or molecule in VASP, in several spin states (r²SCAN), 4 runs (3 to 7 atoms): 206 to 394 s each on 16 vCPUs (AMD EPYC).", "a leg of a r²SCAN trajectory in VASP, 13 runs (108 atoms): 603 to 4,794 s each on 32 vCPUs (AMD EPYC, Intel Xeon).", "single points in VASP (r²SCAN, r²SCAN+rVV10, PBEsol, RPBE), 2 runs (105 to 108 atoms): 211 to 590 s each on 32 vCPUs (AMD EPYC, Intel Xeon).", "single points of a free atom or molecule in VASP, in several spin states (r²SCAN, r²SCAN+rVV10, PBEsol, RPBE) (3 atoms): 505 s on 16 vCPUs (AMD EPYC).", "r²SCAN single point in VASP, with Bader's charges by critic2 (108 atoms): 102 s on 32 vCPUs (AMD EPYC).", "single points in VASP (r²SCAN, HSE06), 2 runs (105 to 108 atoms): 669 to 2,167 s each on 32 vCPUs (AMD EPYC, Intel Xeon).", "single points of a free atom or molecule in VASP, in several spin states (r²SCAN, HSE06) (3 atoms): 479 s on 16 vCPUs (AMD EPYC)."]}